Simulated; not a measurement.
{"formula": "Sr2Ni17", "space_group": "R-3m", "property": "orbital make-up of the electronic states", "method": {"name": "r²SCAN, with Löwdin's projections of the states", "program": "our DFT code", "known_error": "In our tests on 61 crystals, our DFT code and VASP agreed within 0.05 eV on a centre and 1 point on a share nine times in ten, but another choice of orbitals often changes a share by 10 to 60% of itself, and typically moves a centre by 0.1 eV, or by 0.3 for an early metal's d and 0.7 for a metal's p."}, "notes": ["Our DFT code projects the states on free atoms' orbitals, made orthogonal by Löwdin's method, and our own script averages over energy, so counts and shares are approximate.", "A shell's centre is the mean energy of the middle 80% of its filled states, over all its element's atoms, and its marks are the means around their 10% and 90% points. Its count includes its share of the bonds, so a formally empty shell has one too.", "Energies are from the Fermi level, and states are counted down to −12 eV. A shell may have gaps between its marks, so its centre is a mean and needn't be a level. Weight in a distant band can pull a mark far out, and the centre too.", "Densities of states are of both spins, and are converged to about 5%, except beside narrow peaks and in dips. Those at the Fermi level are averaged over about 0.1 eV, so beside a steep edge they take in its tail.", "The rest of the states lies in shells that aren't named, such as most elements' outer s, or in no orbital, as between the atoms. Most metals' empty p shells aren't projected on, so their neighbours' counts and shares take in part of that weight.", "The empty d shell of Sr is projected on for the shares, and not for the counts.", "The d shell of Sr is wide enough to take in part of the neighbours' states, so its weight at the Fermi level can be too high.", "The remaining notes are on the crystal's structure and ground state.", "r²SCAN can give a metal moments that are too large, or that the real one lacks, and can choose the wrong order."], "values": {"filled_shells": {"Ni 3d": {"electrons_per_atom": 8.9, "centre_eV": -2.09, "lower_mark_eV": -3.8, "upper_mark_eV": -0.6}}, "states_at_the_fermi_level_per_eV_per_atom": 0.96, "mean_states_per_eV_per_atom_in_ranges_from_the_fermi_level": {"−1.5 to 0 eV": 2.02, "−0.3 to 0 eV": 1.08, "0 to 0.3 eV": 0.98, "0 to 1.5 eV": 0.61}, "shares_at_the_fermi_level_percent": {"Ni 3d": 89, "Sr 4d": 2, "the rest": 9}, "states_at_the_fermi_level_per_eV_per_atom_of_its_element": {"Sr 4d": 0.17, "Ni 3d": 0.95}}, "structure": {"cell": {"a": 8.374, "c": 12.057}, "sites": [["Sr", "6c", 0, 0, 0.3443], ["Ni", "6c", 0, 0, 0.0965], ["Ni", "9d", 0.5, 0, 0.5], ["Ni", "18f", 0.2838, 0, 0], ["Ni", "18h", 0.1626, 0.8374, 0.1769]], "relaxed_in": "r²SCAN", "starting_structure": "a calculated one from the Alexandria database"}, "ground_state": {"method": "r²SCAN", "program": "our DFT code", "energy_above_hull_meV_per_atom": 42, "magnetic_order": "ferromagnetic"}, "notes_on_the_results": {"notes": ["Within 1.5 eV of the Fermi level the density of states, per eV and atom and averaged over about 0.1 eV, is highest (3.04) at −1.20 eV. Within 1.5 eV of the Fermi level it is lowest (0.31) at +1.25 eV."]}, "run_times": {"this_property": ["Our DFT code, r²SCAN single point with density of states, 2 runs (19 atoms, 6×6×6 k-mesh, 11×11×11 k-mesh for the density of states, spin-polarised): 3.1 to 3.2 min each on 16 vCPUs (Intel Xeon).", "Of these, the runs added for the analysis of the shells (methods run: r²SCAN) used 51 vCPU-minutes.", "Of these, the runs added for the analysis of the Fermi level (methods run: r²SCAN) used 50 vCPU-minutes.", "A calculation may also rest on runs that weren't added for it."]}}